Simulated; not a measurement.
{"formula": "Ce2Ti2SiO9", "space_group": "C2/m", "property": "a calculation that gave no result", "of": {"calculation": "magnetocrystalline anisotropy", "settings": {"functional": "r2SCAN", "self-consistent": false}}, "method": {"name": "magnetocrystalline anisotropy, for the crystal as relaxed in r²SCAN+U (U = 1 eV on Ce and 1.4 eV on Ti)", "program": "dft"}, "notes": ["The remaining notes are on the crystal's structure and ground state.", "In our tests on UO₂, CeO₂ and CeF₃, the gap in r²SCAN+U was about 1 to 3 eV too narrow (against the measured gaps in Chen and Kaltsoyannis, J. Phys. Chem. C 126, 11426, 2022; Lukens et al., Chemical Science, 2023; and Itoh et al., Journal of Luminescence, 2009).", "r²SCAN+U can choose the wrong magnetic order, or give one to a crystal that really has none."], "caution": "The crystal's structure or ground state is in some doubt; see the notes after the results.", "structure": {"cell": {"a": 16.933, "b": 5.741, "c": 7.61, "beta": 111.17}, "sites": [["Ce", "4i", 0.1045, 0, 0.6929], ["Ce", "4i", 0.2102, 0, 0.3031], ["Ti", "4g", 0, 0.2422, 0], ["Ti", "4i", 0.4172, 0, 0.549], ["Si", "4i", 0.3371, 0, 0.0205], ["O", "4h", 0, 0.2759, 0.5], ["O", "4i", 0.0236, 0, 0.1796], ["O", "4i", 0.2427, 0, 0.8722], ["O", "4i", 0.3466, 0, 0.2391], ["O", "4i", 0.473, 0, 0.8137], ["O", "8j", 0.1183, 0.2576, 0.0154], ["O", "8j", 0.1614, 0.2586, 0.4816]], "relaxed_in": "r²SCAN+U (U = 1 eV on Ce and 1.4 eV on Ti)", "starting_structure": "a calculated one from the Materials Project"}, "ground_state": {"method": "r²SCAN+U", "program": "dft", "energy_above_hull_meV_per_atom": 1, "magnetic_order": "antiferromagnetic", "kind_of_order_is_decided_in_this_method": false}, "notes_on_the_results": {"notes": ["The anisotropy is not settled, since in r²SCAN the spins don't keep the calculated order.", "The remaining notes are on the crystal's structure and ground state.", "The magnetic order is undecided, since the lowest states are too close to rank with confidence."]}, "run_times": {"this_calculation": ["r²SCAN single point with force-theorem magnetic anisotropy, with its SCF unconverged (28 atoms, 48 k-points, spin-polarised): 3.3 min on 16 vCPUs (AMD EPYC).", "r²SCAN single point with force-theorem magnetic anisotropy, stopped by an error (28 atoms, 48 k-points, spin-polarised): 12 min on 16 vCPUs (AMD EPYC).", "r²SCAN single point, with its SCF unconverged (28 atoms, 48 k-points, spin-polarised): 4.3 min on 16 vCPUs (AMD EPYC).", "r²SCAN single point (28 atoms, 48 k-points, spin-polarised): 9.1 min on 16 vCPUs (AMD EPYC).", "Together these used 7.7 vCPU-hours."]}}